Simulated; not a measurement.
{"material": "amorphous In₄₀Sn₃₁Si₂₉ oxide", "family": "amorphous oxide semiconductors", "design": {"base": "Sn", "second": "In", "second_percent": 40, "third": "Si", "third_percent": 29, "fourth": null, "fourth_percent": 0}, "nominal_atomic_percent": {"In": 14.29, "O": 64.29, "Si": 10.36, "Sn": 11.07}, "method": "One cell of this glass, which learned potentials quenched from the melt and DFT then relaxed. One cell's values scatter about the glass's. Springs kept the hot anions from pairing. So fast a quench leaves more disorder than a real glass has, and the composition may really crystallise or unmix. VASP then calculated the cells in r²SCAN+rVV10 at one k-point, without spin. A cell counts as relaxed if no force is over 0.15 eV/Å. A learned potential proposes how the ions follow a strain or a field, and directions in which it slides are pinned. That can leave one cell's modulus a fifth too high. The moduli are Voigt's averages, an upper bound. Neighbours are counted within 1.32 times the cation's usual distance to its three nearest anions, and their means are over the cations. The mean bond length averages each kind of bond's median. The formation energy is from the elements' crystals and molecules, whose runs had their own cutoff and k-meshes, with no correction. The electrons' responses are plain r²SCAN's. ε∞ is from our DFT code, by perturbation theory on a 3×3×3 mesh, with the cells as VASP had relaxed them. The ions' part of κ is VASP's, with Born charges from a finite field at one k-point. The spectrum is VASP's, of independent electrons on a 3×3×3 mesh, with the empty bands raised by HSE06's shift. Tauc's line is fitted where α is 30,000 to 200,000 per cm, and no gap is given where it ends well below the cells' lowest transitions. The index is at 633 nm, from our DFT code's ε∞, with that spectrum's dispersion.", "check_against_measurements": {"summary": "Against measurements on dense films and bulk glasses of oxides and oxynitrides, this method's mean error, and its root-mean-square error in a change, were: density 1% low and 5% (45 cases); Young's modulus 18% low and 21% (29 cases); index 1% high and 3% (34 cases); dielectric constant κ 3% low and 37% (76 cases); Tauc gap 13% low and 23% (31 cases, and 1 with no value). Over amorphous materials of all sorts, they were 1% high and 2% for 50 bond lengths, and 1% high and 13% for 53 coordination numbers. No formation energy or thermal conductivity was compared. Those cases had ε∞ from VASP's finite field at one k-point, so the index and κ with our DFT code's ε∞ haven't been compared with measurements.", "properties": {"density": {"bar": "met", "least_change_taken_as_resolved": "12%"}, "Young's modulus": {"bar": "missed, with an error in a change of 21% (23% among films), against a bar of 11% and 64% for predicting no change", "least_change_taken_as_resolved": "26%"}, "refractive index": {"bar": "missed, with an error in a change of 4.1% among films, against a bar of 3.5% and 19% for predicting no change", "least_change_taken_as_resolved": "7%"}, "dielectric constant κ": {"bar": "missed, with an error in a change of 37% (45% among films), against a bar of 15% and 90% for predicting no change", "least_change_taken_as_resolved": "57%"}, "mean bond length": {"bar": "missed, with an error in a change of 2.7% among films, against a bar of 2% and 22% for predicting no change", "least_change_taken_as_resolved": "4%"}, "mean coordination number": {"bar": "missed, with an error in a change of 13% (15% among films), against a bar of 10% and 69% for predicting no change", "least_change_taken_as_resolved": "17%"}}}, "atoms_in_the_cell": {"In": 14, "O": 63, "Si": 10, "Sn": 11}, "density_g_per_cm3": 5.571, "youngs_modulus_gpa": 104.423, "mean_coordination": 5.457, "mean_bond_length_angstrom": 2.018, "formation_energy_ev_per_atom": -2.093, "static_dielectric_constant": 12.829, "refractive_index": 1.957, "tauc_gap_ev": 3.003, "bulk_modulus_gpa": 88.861, "shear_modulus_gpa": 40.035, "electronic_dielectric_constant": 3.695, "hse06_gap_between_levels_at_gamma_ev": 2.825, "failures": [], "structure_from_the_learned_potential": {"cubic_cell_side_angstrom": 10.814, "positions_angstrom": {"In": [[7.468, 5.588, 2.583], [6.719, 3.143, 8.032], [3.871, 4.655, 5.202], [5.905, 10.237, 7.59], [9.844, 3.358, 3.761], [7.226, 1.842, 2.512], [9.937, 6.294, 0.609], [4.192, 8.175, 10.396], [1.431, 3.411, 9.575], [1.565, 6.575, 9.364], [4.238, 7.304, 3.353], [2.728, 0.048, 9.409], [1.291, 1.873, 1.727], [9.277, 9.517, 5.93]], "O": [[9.008, 5.442, 4.033], [5.483, 6.504, 10.351], [3.014, 2.801, 5.666], [8.237, 2.81, 6.694], [0.337, 10.085, 1.683], [8.517, 7.268, 8.953], [2.868, 9.802, 0.474], [2.473, 2.262, 7.907], [7.565, 0.104, 6.419], [0.35, 6.794, 2.176], [10.254, 8.963, 7.708], [4.682, 8.472, 1.735], [7.132, 6.044, 5.744], [4.698, 3.255, 3.782], [5.647, 3.142, 1.325], [2.261, 8.307, 3.103], [9.94, 0.749, 6.186], [5.354, 0.794, 0.163], [8.75, 8.343, 0.757], [8.221, 3.598, 2.454], [10.166, 10.659, 9.829], [4.612, 0.979, 6.346], [10.563, 2.468, 8.326], [8.613, 10.011, 2.822], [0.013, 3.313, 5.733], [9.695, 5.951, 6.509], [3.08, 1.114, 2.482], [8.279, 1.752, 4.368], [7.297, 9.957, 9.463], [5.895, 4.271, 9.605], [1.402, 0.019, 7.716], [8.122, 1.017, 0.752], [0.043, 2.479, 0.155], [0.867, 5.082, 0.101], [3.327, 4.061, 1.488], [6.192, 8.406, 6.724], [2.872, 5.699, 3.656], [0.118, 7.831, 10.409], [5.381, 5.476, 2.661], [8.778, 7.909, 4.964], [7.139, 7.678, 2.721], [5.615, 0.751, 3.176], [0.844, 3.711, 2.73], [10.719, 9.778, 4.252], [6.659, 9.872, 1.127], [2.613, 6.988, 0.609], [3.533, 4.311, 9.594], [1.907, 0.723, 5.028], [1.879, 8.685, 8.872], [4.631, 6.616, 5.463], [3.542, 6.673, 8.775], [8.411, 4.401, 8.726], [10.417, 1.307, 2.912], [5.792, 5.996, 7.905], [1.575, 8.609, 6.212], [8.113, 5.508, 0.573], [7.471, 1.635, 9.357], [4.873, 1.912, 8.578], [2.674, 1.853, 10.589], [4.449, 9.766, 8.98], [4.94, 3.698, 6.863], [0.844, 4.957, 8.234], [3.887, 9.993, 4.125]], "Si": [[3.982, 2.349, 7.14], [1.064, 9.227, 7.613], [8.695, 6.373, 5.338], [4.651, 5.527, 9.185], [4.708, 4.02, 2.336], [8.443, 1.404, 5.916], [5.928, 6.867, 6.476], [10.16, 10.517, 2.9], [7.756, 8.908, 1.911], [6.924, 0.242, 10.67]], "Sn": [[9.942, 4.238, 7.387], [1.924, 9.588, 4.552], [9.23, 8.957, 9.652], [0.964, 1.7, 6.553], [9.408, 1.639, 9.951], [1.783, 5.327, 1.975], [7.326, 5.884, 9.6], [4.561, 2.712, 10.46], [3.922, 1.295, 4.396], [4.453, 10.437, 1.931], [1.368, 8.447, 1.28]]}}, "structure_relaxed_by_dft": {"cubic_cell_side_angstrom": 10.779, "positions_angstrom": {"In": [[7.452, 5.567, 2.608], [6.682, 3.128, 8.007], [3.835, 4.651, 5.191], [5.88, 10.213, 7.555], [9.823, 3.351, 3.738], [7.21, 1.822, 2.499], [9.902, 6.283, 0.629], [4.171, 8.157, 10.329], [1.411, 3.399, 9.554], [1.562, 6.548, 9.327], [4.277, 7.308, 3.347], [2.704, 0.068, 9.363], [1.286, 1.84, 1.716], [9.231, 9.49, 5.912]], "O": [[9.029, 5.424, 4.017], [5.457, 6.49, 10.299], [2.982, 2.792, 5.655], [8.205, 2.821, 6.672], [0.336, 10.071, 1.673], [8.484, 7.233, 8.939], [2.843, 9.793, 0.458], [2.446, 2.243, 7.894], [7.534, 0.113, 6.41], [0.361, 6.782, 2.182], [10.205, 8.919, 7.684], [4.662, 8.444, 1.69], [7.12, 6.015, 5.687], [4.681, 3.239, 3.788], [5.644, 3.113, 1.335], [2.272, 8.289, 3.069], [9.904, 0.751, 6.16], [5.321, 0.793, 0.161], [8.722, 8.325, 0.781], [8.2, 3.587, 2.434], [10.137, 10.632, 9.781], [4.602, 0.986, 6.328], [10.518, 2.449, 8.297], [8.576, 9.993, 2.834], [0.009, 3.308, 5.709], [9.66, 5.951, 6.516], [3.073, 1.085, 2.48], [8.231, 1.759, 4.353], [7.27, 9.907, 9.431], [5.865, 4.25, 9.586], [1.389, 0.007, 7.666], [8.102, 1.016, 0.736], [0.025, 2.468, 0.169], [0.851, 5.059, 0.102], [3.337, 4.039, 1.464], [6.221, 8.377, 6.714], [2.892, 5.693, 3.622], [0.11, 7.815, 10.381], [5.376, 5.458, 2.657], [8.767, 7.888, 4.917], [7.072, 7.662, 2.74], [5.601, 0.734, 3.174], [0.868, 3.688, 2.723], [10.698, 9.733, 4.245], [6.635, 9.861, 1.134], [2.608, 6.959, 0.576], [3.503, 4.311, 9.545], [1.907, 0.707, 4.997], [1.867, 8.657, 8.855], [4.629, 6.608, 5.439], [3.532, 6.659, 8.697], [8.393, 4.368, 8.732], [10.383, 1.311, 2.928], [5.796, 5.956, 7.863], [1.579, 8.545, 6.196], [8.07, 5.511, 0.6], [7.421, 1.606, 9.31], [4.829, 1.909, 8.565], [2.651, 1.851, 10.572], [4.425, 9.751, 8.932], [4.909, 3.699, 6.851], [0.835, 4.937, 8.202], [3.905, 9.921, 4.152]], "Si": [[3.951, 2.348, 7.126], [1.052, 9.178, 7.585], [8.691, 6.357, 5.312], [4.629, 5.51, 9.13], [4.706, 4.002, 2.341], [8.408, 1.411, 5.896], [5.931, 6.841, 6.446], [10.131, 10.485, 2.905], [7.716, 8.887, 1.93], [6.894, 0.249, 10.619]], "Sn": [[9.904, 4.223, 7.363], [1.935, 9.529, 4.547], [9.197, 8.926, 9.629], [0.96, 1.692, 6.512], [9.367, 1.642, 9.906], [1.788, 5.311, 1.962], [7.299, 5.851, 9.589], [4.528, 2.723, 10.445], [3.919, 1.268, 4.382], [4.455, 10.406, 1.894], [1.373, 8.432, 1.261]]}}, "run_times": ["r²SCAN response to a field in our DFT code, 4 runs (98 to 101 atoms): 27 to 31 s each on one H100."]}